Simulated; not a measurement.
{"formula": "CsAu(SO4)2", "space_group": "P2_1/c", "property": "spin–orbit splittings at the band edges", "method": {"name": "r²SCAN with spin–orbit coupling", "program": "dft", "known_error": "In our tests on 11 semiconductors with no atom heavier than tellurium, r²SCAN's split-off energies were typically 5% under the measured ones (in Carrier and Wei, arXiv:cond-mat/0403409), while its gaps are usually too narrow, and its spin splittings have had only one test against measurement (Sakano et al., arXiv:1205.3005)."}, "notes": ["The bands, and so the gap, were made self-consistent with spin–orbit coupling, with no atom moved.", "The crystal has an inversion, which with time reversal keeps every level twofold, so no band's spins are split.", "Coordinates of k are in the reciprocal axes of the conventional cell.", "The remaining notes are on the crystal's structure and ground state.", "In our tests on compounds of Rh, Ir, Pd, Pt or Au with oxygen or a halogen, the gap in r²SCAN was typically 30 to 50% narrower than HSE06's, which may itself be too wide."], "structure": {"cell": {"a": 10.359, "b": 9.06, "c": 9.063, "beta": 111.15}, "sites": [["Cs", "4e", 0.2447, 0.1411, 0.3898], ["Au", "4e", 0.2892, 0.6451, 0.3672], ["S", "4e", 0.0988, 0.741, 0.5425], ["S", "4e", 0.4737, 0.5295, 0.6966], ["O", "4e", 0.041, 0.2383, 0.5658], ["O", "4e", 0.1185, 0.6404, 0.1715], ["O", "4e", 0.138, 0.597, 0.6096], ["O", "4e", 0.2019, 0.7057, 0.9653], ["O", "4e", 0.3701, 0.5059, 0.2514], ["O", "4e", 0.3884, 0.0971, 0.1327], ["O", "4e", 0.4551, 0.6472, 0.5677], ["O", "4e", 0.4597, 0.5975, 0.8339]], "relaxed_in": "r²SCAN", "starting_structure": "a measured one from the Crystallography Open Database"}, "values": {"r²SCAN_gap_without_the_coupling_eV": 2.19, "r²SCAN_gap_with_the_coupling_eV": 2.24, "valence_top_at": "zone-boundary point k = (0.5, 0, 0)", "conduction_bottom_at": "zone-boundary point k = (0.5, 0, 0)", "valence_spin_splitting_meV": 0, "valence_spin_splitting_coefficient_α_eV_Å": 0, "conduction_spin_splitting_meV": 0, "conduction_spin_splitting_coefficient_α_eV_Å": 0}, "ground_state": {"method": "r²SCAN", "program": "dft", "energy_above_hull_meV_per_atom": 0, "magnetic_order": "none"}, "notes_on_the_results": {"notes": ["Without the coupling, neither edge is a threefold level that lies clear of the other bands, so no split-off energy is given."]}, "run_times": {"this_property": ["r²SCAN+SOC single point with band energies (48 atoms, 18 k-points, with a search for the band edges over many further k-points): 59 s on 16 vCPUs (AMD EPYC)."]}}